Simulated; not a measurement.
{"formula": "BaGa2Ge2O8", "space_group": "P2_1/c", "property": "point defect", "of": {"defect": "Ga on Ge's site", "site": ["Ge", "4e", 0.0628, 0.0835, 0.7355]}, "method": {"name": "DD-RSH-CAM supercell at one k-point, with the atoms held where r²SCAN left them after a search in PBEsol, and corrected for its size", "program": "VASP 6.6.1, with our DFT code for the band gap and the permittivities, and pydefect 0.10.1 for the correction"}, "notes": ["Only the nearest neighbours are listed, so longer bonds may be left out.", "In our tests on nine oxides of Zn, Cd or main-group metals, DD-RSH-CAM's gap was always wider than the measured one, by 0.7 eV on average. So this gap may be too wide, and levels may lie nearer one edge or both than is given.", "The remaining notes are on the crystal's structure and ground state.", "The gap in r²SCAN is typically 20 to 30% too narrow, by our tests."], "caution": "Some of these results are doubtful; see the notes after them.", "structure": {"cell": {"a": 8.794, "b": 9.954, "c": 9.372, "beta": 90.32}, "sites": [["Ba", "4e", 0.2499, 0.0879, 0.1087], ["Ga", "4e", 0.0712, 0.6919, 0.0615], ["Ga", "4e", 0.4328, 0.0798, 0.7288], ["Ge", "4e", 0.0628, 0.0835, 0.7355], ["Ge", "4e", 0.4386, 0.6961, 0.065], ["O", "4e", 0.006, 0.0771, 0.3027], ["O", "4e", 0.0587, 0.6336, 0.6257], ["O", "4e", 0.0629, 0.1916, 0.5898], ["O", "4e", 0.2447, 0.0879, 0.8137], ["O", "4e", 0.2609, 0.6433, 0.0065], ["O", "4e", 0.4297, 0.1906, 0.5746], ["O", "4e", 0.4411, 0.6363, 0.624], ["O", "4e", 0.4928, 0.0896, 0.2992]], "relaxed_in": "r²SCAN", "starting_structure": "a measured one from the Crystallography Open Database"}, "values": {"host_band_gap_eV": 7.81, "stable_charges": [0, -1], "further_charges_may_be_stable": true, "transition_levels": [{"charges": "0/-1", "above_valence_band_eV": 3.42, "below_conduction_band_eV": 4.39}]}, "ground_state": {"method": "r²SCAN", "program": "our DFT code", "energy_above_hull_meV_per_atom": 0, "magnetic_order": "none"}, "notes_on_the_results": {"notes": ["Charges from +1 to −1 were calculated, in a supercell of 104 atoms whose images lie 12.8 Å apart. There, at one mean-value k-point, away from Γ, VASP relaxed ten defect structures with PBEsol, and then, with r²SCAN, the best at each charge that the defect held. A relaxation stops, often at its first step in the second functional, once it is predicted to gain under 4 meV more in the first or 8 meV in the second, and that gain is counted. One that runs out of steps may have up to 50 meV left. The size correction (after Kumagai and Oba) uses a static permittivity of 7.1 to 7.3 by axis. Of two sites it is on the one that is lowest at a charge of −1, by 0.10 eV in PBEsol. Its other charges were started only there, and on another site its levels may differ.", "VASP then ran DD-RSH-CAM on three of the defect's structures and on the perfect cell, with the atoms held. Those are the states that were stable in r²SCAN or might become so, and the hybrid hasn't tested any other charge. The valence-band top is the perfect cell's highest level, moved by r²SCAN's step from its k-point to the true top, and the gap of 7.8 eV is DD-RSH-CAM's by our DFT code. DD-RSH-CAM's share of exact exchange falls from 100% at short range to 35% at long range, which is the inverse of the crystal's electronic permittivity, and is half way between at 0.4 Å.", "As the Fermi level rises through the gap, the defect's charge goes from 0 to −1. (0/−1) lies 3.42 eV above the valence-band top and 4.39 eV below the conduction-band bottom. No positive state was found to be stable in the gap (but no starting structure put a second hole into the first one's distortion).", "Counting from the valence-band top, the study from r²SCAN's energies, in HSE06's gap of 5.3 eV, has (0/−1) at 2.12 eV. That puts (0/−1) 3.20 eV below HSE06's conduction-band bottom. That study's energy at a charge of 0 isn't plain r²SCAN's, whose self-interaction tends to spread a carrier. The trapped hole's energy is taken from its orbital, as calculated in the same structure without that carrier.", "At a charge of −1, it has 4 O at 1.83 to 1.86 Å, where Ge had 4 O at 1.75 Å. At a charge of 0, with one unpaired electron and 90% of the atoms' spin on one O, it has 4 O at 1.79 to 1.93 Å, where Ge had 4 O at 1.75 Å.", "At a charge of 0, DD-RSH-CAM leaves a force of 1.2 eV/Å, net of any in the perfect cell, on an atom, so that state might gain up to some tenths of an eV by relaxing. With self-interaction taken out, the study in r²SCAN traps a hole 2.12 eV from the valence-band top, at a charge of 0. Methods can differ by half an eV or more on such a carrier, even on one structure.", "The remaining notes are on the crystal's structure and ground state.", "An estimate puts this formula's other structure higher. It rests on a stored DFT result in our DFT code's r²SCAN+rVV10, shifted by a fit to the scale of our DFT code's r²SCAN. Only the shift depends on a structure that a learned potential relaxed."], "on_the_method": {"known_error": "This sort of defect wasn't checked systematically, but donors' levels deeper than 0.1 eV were 0.4 eV from measured ones on average, and anion vacancies' 0.2 eV."}}, "run_times": {"this_property": ["Our DFT code, r²SCAN DFPT permittivity and Born charges with their ground state (52 atoms, 16 k-points, further k-points of its own for the field's response): 69 s on 16 vCPUs (AMD EPYC).", "Our DFT code, RPA@r²SCAN dielectric matrix at one q-point with its ground state (52 atoms, 1 k-point, 3,422 empty bands, 100 eV screening cutoff): 4.3 min on 16 vCPUs (AMD EPYC).", "Our DFT code, DD-RSH-CAM single point (52 atoms, 8 k-points): 4.7 min on 32 vCPUs (AMD EPYC).", "Our DFT code, DD-RSH-CAM's screened stand-in single point with band energies (52 atoms, 8 k-points, bands at 1 k-point): 4.8 min on 32 vCPUs (AMD EPYC).", "Our DFT code, r²SCAN single point (52 atoms, 16 k-points): 18 s on 16 vCPUs (AMD EPYC).", "Our DFT code, HSE06 single point with band energies (52 atoms, 8 k-points, bands at 1 k-point): 3.6 min on 32 vCPUs (AMD EPYC).", "Our DFT code, r²SCAN single point with band energies (52 atoms, 24 k-points, bands at 4 k-points): 23 s on 16 vCPUs (AMD EPYC).", "Our DFT code, r²SCAN DFPT Γ-point phonons, permittivity and Born charges with their ground state (52 atoms, 16 k-points, further k-points of its own for the field's response): 4.8 min on 16 vCPUs (AMD EPYC).", "pydefect, finite-size charge corrections, 20 runs: 2 to 3 s each on 4 vCPUs (AMD EPYC), summing to 49 s.", "Its runs, timed or not, include those on the perfect crystal, and the semilocal search for the defect's structures."]}}